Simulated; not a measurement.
{"formula": "Ir2FeAl", "space_group": "P4/mmm", "property": "relaxed structure and formation energy", "method": {"name": "r²SCAN", "program": "our DFT code", "known_error": "On magnetic metals in our tests, it missed measured formation enthalpies by 0.08 eV per atom and volumes by 2% on average. Its competing phases and elements may have used any of our builds. Put on one zero, their energies agreed within 0.13 meV per atom in nine of ten, but about one magnetic run in fifty ended in another state."}, "notes": ["A learned potential took the relaxation's first steps, and DFT finished it. No distortion of lower symmetry was looked for, except any that an order of spins or orbitals brings, so the crystal may be unstable against one.", "The values with spin–orbit coupling rest on a further run, with no atom moved and the spins started along c. All the others leave it out. In our tests on six compounds, our DFT code and VASP differed by 0.01 eV per atom on average in the coupling's effect on the formation energy.", "The hull is built from a list of measured and predicted phases of these elements, in the same method. Most of those were relaxed by a learned potential and then loosely by DFT, which in a few left the potential's cell as it was.", "In our tests the cohesive energies of 22 transition metals missed by 0.4 eV per atom on average, and a compound carries its elements' errors in proportion.", "The states at the Fermi level are averaged over about 0.1 eV.", "The formation energy is relative to fcc Ir, ferromagnetic bcc Fe and fcc Al.", "r²SCAN puts the magnetic metals Cr, Fe and Co too low in energy beside many of their compounds, so one that has been made can seem unstable, most of all where that element is among its competing phases. In our tests, the formation energies of CoSb, Co₂P, Zr₂Co, HfCo₂, FeGe, FeSi and Cr₃Si lay about 0.1 to 0.2 eV per atom above measured ones, but those of Pt's alloys with Cr or Fe (CrPt₃, FePt, FePt₃ and Fe₃Pt) lay about as far below.", "r²SCAN can give a metal moments that are too large, or that the real one lacks, and can choose the wrong order."], "values": {"formation_energy_eV_per_atom": -0.604, "energy_above_hull_meV_per_atom": 29, "cohesive_energy_eV_per_atom": 6.23, "band_gap_eV": 0.0, "states_at_fermi_level_per_eV_per_atom": 0.27, "unenhanced_sommerfeld_coefficient_mJ_per_K2_per_mol_of_atoms": 0.64, "density_g_per_cm3": 14.36, "volume_Å3_per_atom": 13.51, "magnetic_order": "ferromagnetic", "kind_of_order_is_decided_in_this_method": true, "net_moment_μB_per_formula_unit": 4.44, "formation_energy_with_spin_orbit_eV_per_atom": -0.583, "band_gap_with_spin_orbit_eV": 0.0, "states_at_fermi_level_with_spin_orbit_per_eV_per_atom": 0.28, "dimensions_of_bonding": 3, "is_polar": false, "nearest_neighbours_Å": {"Ir–Al": 2.59, "Ir–Fe": 2.61}, "neighbours": {"Ir": "4 Al at 2.59 Å, 4 Fe at 2.61 Å and 6 Ir (1 at 2.98, 4 at 3.00 and 1 at 3.04 Å)", "Fe": "8 Ir at 2.61 Å, 4 Fe at 3.00 Å and 2 Al at 3.01 Å", "Al": "8 Ir at 2.59 Å, 4 Al at 3.00 Å and 2 Fe at 3.01 Å"}, "lowest_mixture_of_other_formulas": [{"formula": "FeIr4Al3", "space_group": "Im-3m", "share_of_atoms": 0.667, "formation_energy_eV_per_atom": -0.835, "structure_is_from": "our own calculations"}, {"formula": "FeIr", "space_group": "Pm-3m", "share_of_atoms": 0.333, "formation_energy_eV_per_atom": -0.2, "structure_is_by_analogy": true}], "energy_above_that_mixture_meV_per_atom": 20}, "structure": {"cell": {"a": 2.996, "c": 6.018}, "sites": [["Ir", "2g", 0, 0, 0.2523], ["Fe", "1c", 0.5, 0.5, 0], ["Al", "1d", 0.5, 0.5, 0.5]], "relaxed_in": "r²SCAN", "before_relaxation": {"source": "a calculated one from the Alexandria database", "space_group": "P4/mmm", "cell": {"a": 2.992, "c": 6.132}, "sites": [["Ir", "2g", 0, 0, 0.2543], ["Fe", "1c", 0.5, 0.5, 0], ["Al", "1d", 0.5, 0.5, 0.5]]}}, "notes_on_the_results": {"notes": ["The crystal lies 29 meV per atom above another structure of this formula, one from our own calculations in space group P4/mmm too but with its atoms arranged differently. That structure has a formation energy of −0.632 eV per atom and 13.4 Å³ per atom, and is listed with 4 atoms in its primitive cell. On its own mesh of k-points, that structure's gap is zero in r²SCAN."]}, "run_times": {"relaxation_and_ground_state": ["The learned potential PET-OMat, first guess at the structure, which DFT may not use (4 atoms): 8 s on 4 vCPUs (Intel Xeon).", "Our DFT code, r²SCAN single point, 11 runs: from 6 s (4 atoms, 576 k-points, light settings) to 29 s (8 atoms, 288 k-points, spin-polarised, light settings) on 4 vCPUs (Intel Xeon), summing to 2.7 min.", "Our DFT code, r²SCAN single point, 2 runs (spin-polarised): 11 s (16 atoms, 150 k-points, light settings) and 17 s (8 atoms, 1,936 k-points) on 16 vCPUs (Intel Xeon).", "Our DFT code, r²SCAN relaxation (4 atoms, 648 k-points, spin-polarised, 5 steps): 13 s on 4 vCPUs (Intel Xeon).", "Our DFT code, r²SCAN relaxation, 4 runs (spin-polarised, 5 steps): from 11 s (8 atoms, 1,936 k-points) to 20 s (4 atoms, 3,872 k-points) on 16 vCPUs, summing to 62 s.", "Our DFT code, r²SCAN single point with band energies (4 atoms, 3,872 k-points, bands at 364 k-points, spin-polarised): 9 s on 16 vCPUs (AMD EPYC).", "Our DFT code, r²SCAN single point with density of states (4 atoms, 2,744 k-points, spin-polarised): 38 s on 4 vCPUs (Intel Xeon).", "Our DFT code, r²SCAN+SOC single point with density of states (4 atoms, 2,744 k-points): 9 s on 16 vCPUs (AMD EPYC).", "Together these used 44 vCPU-minutes."]}}